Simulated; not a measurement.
{"formula": "AuSb2As", "space_group": "Pmm2", "property": "Mössbauer parameters", "of": {"nucleus": "197Au"}, "method": {"name": "r²SCAN", "program": "dft", "known_error": "Those of linear gold(I) were 11 to 38% too small, and those of square-planar gold(III) up to 1.9 mm/s off, most of all where the measured one is near zero."}, "notes": ["Spin–orbit coupling is left out, which can move the gradients at and beside Au and Sb. In our tests it moved some heavy elements' by next to nothing, and Bi's in Bi₂Se₃ by over half.", "The line was fitted to shifts from −1.47 to +2.45 mm/s, so one outside that range may be further off."], "values": {"sites": {"Au": {"isomer_shift_mm_per_s": null, "quadrupole_splitting_mm_per_s": 0.71, "Vzz_1e21_V_per_m2": 6.65, "asymmetry": 0.07, "Vzz_axis": "along a"}}}, "structure": {"cell": {"a": 3.942, "b": 5.712, "c": 4.262}, "sites": [["Au", "1a", 0, 0, 0], ["Sb", "1b", 0, 0.5, 0.032], ["Sb", "1c", 0.5, 0, 0.5026], ["As", "1d", 0.5, 0.5, 0.4561]], "relaxed_in": "r²SCAN", "starting_structure": "a calculated one from the Alexandria database"}, "ground_state": {"method": "r²SCAN", "program": "dft", "energy_above_hull_meV_per_atom": 40, "magnetic_order": "none"}, "notes_on_the_results": {"notes": ["The parameters are for atoms at rest. Velocities are for the γ ray of 77.3 keV. The splitting has the sign of eQVzz, for the ground level's tabulated quadrupole moment Q of +547 mb (Stone, IAEA, INDC(NDS)-0833, 2021).", "At Au the isomer shift comes out as +2.95 mm/s.", "By Löwdin's projections in the DFT code, Au's d orbitals hold 9.63 electrons, and dxy + dx²−y² − (dxz + dyz)/2 − dz² is −0.02, with z along the axis of Vzz. These counts move charge from anions to cations, so they compare only between sites with like neighbours, and to about 0.03 electron. A positive imbalance makes Vzz more positive, but uneven p orbitals, which aren't counted, often outweigh it.", "The isomer shift is against a source in Pt, from the density at the nucleus by a straight line that is fitted to the measured shifts of 12 sites. It misses those by nearly a fifth of their range, so the shift isn't given as a value."]}, "run_times": {"this_property": ["r²SCAN single point with electric field gradients (4 atoms, 10,080 k-points): 2.3 min on 4 vCPUs (Intel Xeon).", "r²SCAN single point with electric field gradients on a coarser k-mesh as a check (4 atoms, 4,200 k-points): 1.7 min on 4 vCPUs (Intel Xeon).", "r²SCAN single point (4 atoms, 2,112 k-points): 51 s on 4 vCPUs (AMD EPYC).", "Together these used 19 vCPU-minutes."]}}